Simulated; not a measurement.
{"formula": "Na3AgS2", "space_group": "Ibam", "property": "Seebeck coefficient against doping and temperature", "of": {"carriers": "electrons"}, "method": {"name": "Boltzmann equation at a constant relaxation time, on HSE06's bands with spin–orbit coupling, as our own script fitted them to its levels and r²SCAN's", "program": "The DFT code and BoltzTraP2 26.3.1", "known_error": "In our only tests with gaps over 1 eV in r²SCAN, on three oxides and TiCoSb, whose gaps reach 2.2 eV, it fell short of all 14 measured coefficients, typically by a third."}, "notes": ["BoltzTraP2 interpolated the bands from 151 k-points that symmetry leaves distinct, and misses further points near the edges by about 2 meV.", "Each mass is that of one parabolic band with as many electrons and the same conductivity or Seebeck coefficient.", "The values without an axis are for grains of all orientations side by side.", "While one sign of carrier conducts, the coefficient depends on how the relaxation time changes with energy, and not on its length. The second set of values has scattering in proportion to the density of states, which in doped crystals missed measurements by more, nearly always falling short, and sometimes had the wrong sign.", "The highest power factor is sought among the dopings of 10¹⁷ to 10²¹ per cm³ that give the coefficient the carriers' own sign, and leave the Fermi level within 0.5 eV of the gap.", "Doping only moves the Fermi level in the static crystal's bands, which is crude at 10²¹ per cm³. Phonon drag and polarons are left out, and whether the crystal can be so doped or so heated isn't calculated.", "The remaining notes are on the crystal's structure and ground state.", "r²SCAN puts Cu's and Ag's filled d levels too high, so such a compound's gap is typically 0.6 to 1.1 eV too narrow, and can close."], "caution": "Some of these results are doubtful; see the notes after them.", "structure": {"cell": {"a": 6.4, "b": 12.566, "c": 6.876}, "sites": [["Na", "4a", 0, 0, 0.25], ["Na", "8g", 0, 0.2665, 0.25], ["Ag", "4d", 0.5, 0, 0], ["S", "8j", 0.2302, 0.1313, 0]], "relaxed_in": "r²SCAN", "starting_structure": "a measured one from the Crystallography Open Database"}, "values": {"net_doping_per_cm3": [1e+18, 1e+19, 1e+20, 1e+21], "seebeck_coefficient_microvolt_per_K": {"300 K": [-374, -186, -56, null], "600 K": [-464, -270, -105, null], "900 K": [-519, -323, -144, null]}, "seebeck_coefficient_with_scattering_by_density_of_states_microvolt_per_K": {"300 K": [-324, -144, -33, null], "600 K": [-414, -222, -68, null], "900 K": [-466, -271, -99, null]}, "seebeck_coefficient_by_axis_microvolt_per_K": {"a": {"300 K": [-374, -186, -56, null], "600 K": [-464, -270, -105, null], "900 K": [-519, -323, -144, null]}, "b": {"300 K": [-374, -186, -56, null], "600 K": [-464, -270, -105, null], "900 K": [-519, -323, -146, null]}, "c": {"300 K": [-374, -186, -56, null], "600 K": [-464, -270, -104, null], "900 K": [-518, -322, -143, null]}}, "conductivity_over_relaxation_time_1e18_per_ohm_m_s": {"300 K": [0.07, 0.69, 6.4, null], "600 K": [0.067, 0.67, 6.3, null], "900 K": [0.065, 0.64, 6.1, null]}, "conductivity_over_relaxation_time_by_axis_1e18_per_ohm_m_s": {"a": {"300 K": [0.08, 0.79, 7.3, null], "600 K": [0.076, 0.76, 7.2, null], "900 K": [0.074, 0.73, 7.0, null]}, "b": {"300 K": [0.068, 0.67, 6.2, null], "600 K": [0.065, 0.65, 6.1, null], "900 K": [0.063, 0.62, 5.9, null]}, "c": {"300 K": [0.063, 0.63, 5.8, null], "600 K": [0.061, 0.6, 5.7, null], "900 K": [0.058, 0.58, 5.5, null]}}, "fermi_level_above_the_conduction_band_bottom_eV": {"300 K": [-0.05, 0.03, 0.19, null], "600 K": [-0.15, -0.02, 0.17, null], "900 K": [-0.27, -0.09, 0.15, null]}, "conductivity_mass_in_electron_masses": {"300 K": [0.4, 0.41, 0.44, null], "600 K": [0.42, 0.42, 0.45, null], "900 K": [0.43, 0.44, 0.46, null]}, "seebeck_mass_in_electron_masses": {"300 K": [0.39, 0.39, 0.41, null], "600 K": [0.4, 0.4, 0.41, null], "900 K": [0.41, 0.41, 0.42, null]}, "highest_power_factor_over_relaxation_time_1e10_W_per_m_K2_s": {"300 K": 2.6, "600 K": 7.1, "900 K": 13}, "doping_at_that_power_factor_per_cm3": {"300 K": 2e+19, "600 K": 6e+19, "900 K": 1e+20}, "seebeck_coefficient_at_that_power_factor_microvolt_per_K": {"300 K": -130, "600 K": -135, "900 K": -134}, "gap_of_these_bands_eV": 3.25}, "ground_state": {"method": "r²SCAN", "program": "dft", "energy_above_hull_meV_per_atom": 0, "magnetic_order": "none"}, "notes_on_the_results": {"notes": ["The bands are r²SCAN's, corrected by a fit to HSE06's own levels at 36 k-points. Near the edges the fit misses a point that is left out of it by about 5 meV, on average.", "The bands have a gap of 3.25 eV, against a gap of 2.67 eV in r²SCAN with spin–orbit coupling.", "Within 0.3 eV of their bottom, the conduction bands have minima at Γ (one valley).", "A null Seebeck coefficient at one doping is where the Fermi level would lie over 0.5 eV beyond the gap, which wasn't calculated.", "The remaining notes are on the crystal's structure and ground state.", "Learned potentials relaxed some other structures of this formula and put them higher, and DFT didn't calculate them, so one may still be lower."]}, "run_times": {"this_property": ["r²SCAN+SOC single point with band energies, 6 runs (12 atoms, 32 k-points): from 8 s (bands at 4 k-points) to 53 s (bands at 125 k-points) on 16 vCPUs (Intel Xeon), summing to 2.0 min.", "Gaussian-process model of a hybrid's correction to the bands, 3 runs: 1 s each on 4 vCPUs (AMD EPYC), summing to 3 s.", "HSE06+SOC single point with band energies, 2 runs (12 atoms, 16 k-points, light settings): 82 s (bands at 12 k-points) and 2.0 min (bands at 18 k-points) on 16 vCPUs (Intel Xeon).", "BoltzTraP2, band interpolation and Boltzmann transport (12 atoms, 10 bands, 151 irreducible k-points): 4 s on 4 vCPUs (AMD EPYC).", "BoltzTraP2, band interpolation and search for valleys (12 atoms, 10 bands, 151 irreducible k-points): 2 s on 4 vCPUs (AMD EPYC).", "Together these used 87 vCPU-minutes."]}}